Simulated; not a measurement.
{"formula": "Sc5RhPd2", "space_group": "Pbam", "property": "optical response and colour of a metal", "method": {"name": "r²SCAN", "program": "dft", "known_error": "In our tests on 21 metals, its reflectance near 633 nm missed the measured one by 4 percentage points in the median, but by 19 to 28 in copper, TiN and AuAl₂, and in an earlier test by 38 in VN."}, "notes": ["The spectrum is that of independent particles, without local fields or spin–orbit coupling. The free electrons' damping isn't calculated, but taken as 0.1 eV. The transitions between bands are smeared by 0.1 eV, and their lifetimes, which would smooth peaks and dips, are left out.", "A reflectance is a flat surface's at normal incidence, and the colour is that of its mirror reflection in daylight. They and ε are means over polarisations. The film is free-standing and has that mean ε, and the sunlight is AM1.5G. The sphere is far smaller than the wavelength, and a value for a range is a mean over photon energy. The dip is the lowest clear local minimum from 390 to 750 nm, and its place is only rough.", "The lowest plasmon is taken as the first energy at which ε₁ rises through zero with an ε₂ under 2, or under 5 if that zero is sharp. The strongest peak of energy loss can lie far higher. Over 8 eV ε₁ often grazes zero, so the plasmon can be many eV wide, and another zero could have counted. Its energy hasn't been tested against measurement."], "values": {"unscreened_plasma_energy_of_free_electrons_eV": 2.24, "least_unscreened_plasma_energy_over_polarisations_eV": 1.86, "polarisation_of_plasmon_and_onset": "along c", "lowest_plasmon_eV": 11.94, "interband_onset_eV": null, "reflectance_percent": {"450 nm": 41, "550 nm": 46, "633 nm": 55, "650 nm": 55}, "permittivity_at_633_nm": {"ε1": -3.4, "ε2": 16}, "dip_in_reflectance": {"wavelength_nm": 420, "reflectance_percent": 40}, "interband_ε2": {"0.5 eV": 59, "0.75 eV": 44, "1 eV": 34, "1.25 eV": 34, "1.5 eV": 23, "2 eV": 15, "3 eV": 11, "5 eV": 8.6}, "plasmonic_quality_−ε1/ε2_at_633_nm": 0.21, "colour_CIELAB": {"L*": 74, "a*": 5, "b*": 8, "C*": 9}, "sunlight_absorbed_by_an_opaque_piece_percent": 45, "daylight_through_a_10_nm_film_percent": 34, "width_of_hyperbolic_range_eV": 0.0, "absorption_of_a_small_sphere_in_water_um2_per_um3": {"400 to 700 nm": 19, "700 to 1350 nm": 5.5}, "mean_interband_ε2_from_800_to_2500_nm": 37}, "structure": {"cell": {"a": 6.153, "b": 11.009, "c": 4.578}, "sites": [["Sc", "2a", 0, 0, 0], ["Sc", "4g", 0.1523, 0.2845, 0], ["Sc", "4h", 0.1735, 0.6018, 0.5], ["Rh", "2c", 0, 0.5, 0], ["Pd", "4h", 0.1001, 0.8569, 0.5]], "relaxed_in": "r²SCAN", "starting_structure": "a calculated one from the Alexandria database"}, "ground_state": {"method": "r²SCAN", "program": "dft", "energy_above_hull_meV_per_atom": 38, "magnetic_order": "none"}, "notes_on_the_results": {"notes": ["The free electrons' plasma energy is 2.24 eV (1.9 along a, 2.0 along b and 2.8 along c). The plasmon is given for light polarised along c, where the crystal conducts best. That polarisation's ε₁ first rises through zero at 2.26 eV, but with an ε₂ of 7.6 that is too damped to count as a plasmon. The lowest zero that is sharp, or has little loss, is the plasmon at 11.94 eV.", "For light polarised along c, the ε₂ of the transitions between bands is already over 1 at 0.3 eV, the lowest energy that is looked at, so no onset is given. A clear window, in which it stays under 1 just above the plasmon, is looked for only where the plasmon lies under 5 eV.", "The absorption of a small sphere of it in water has no strong, clear peak between 0.5 and 5 eV, but rises to 60 μm² per μm³ by 5 eV. The sphere's plasmon needs ε₁ near −3.5 and a small ε₂.", "From 0.50 eV to 1.44 eV, ε₁ is negative for one polarisation and positive for another, and that is the widest of several such stretches. But to count as hyperbolic it has to be larger in size than ε₂ in both, and no such range is 0.05 eV wide. Within that stretch it comes nearest at 1.16 eV, where ε is 5.2 + 36i along a, 7.3 + 32i along b and −9.4 + 40i along c."]}, "run_times": {"this_property": ["r²SCAN single point with independent-particle optics (16 atoms, 210 k-points, 105-point k-mesh for the optics, 280 bands, k·p interpolation between the k-points): 40 s on 16 vCPUs (AMD EPYC)."]}}